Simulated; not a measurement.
{"formula": "CdSnSbAs", "space_group": "R3m", "property": "band gap", "method": {"name": "HSE06, without phonons or spin–orbit coupling, but for the values that name the coupling", "program": "dft", "known_error": "In our tests HSE06 closed several narrow gaps, of up to 0.3 eV, and an optical one of 0.75 eV. A zero can also be false where the real crystal has a lower symmetry."}, "caution": "The crystal's structure or ground state is in some doubt; see the notes after the results.", "values": {"band_gap_eV": 0.0, "band_gap_with_spin_orbit_eV": 0.0}, "structure": {"cell": {"a": 4.454, "c": 21.735}, "sites": [["Cd", "3a", 0, 0, 0], ["Sn", "3a", 0, 0, 0.4722], ["Sb", "3a", 0, 0, 0.8637], ["As", "3a", 0, 0, 0.3542]], "relaxed_in": "r²SCAN+rVV10", "starting_structure": "a calculated one from the Alexandria database"}, "ground_state": {"method": "r²SCAN+rVV10", "program": "dft", "energy_above_hull_meV_per_atom": 22, "band_gap_eV": 0.0, "band_gap_with_spin_orbit_eV": 0.0, "magnetic_order": "none"}, "notes_on_the_results": {"notes": ["The bands touch, cross or nearly do, so any gap is under 0.05 eV.", "The band edges aren't followed once the gap has closed, so how far the bands overlap or have crossed is unknown.", "When HSE06 is made self-consistent with spin–orbit coupling, any gap is still under 0.05 eV.", "The remaining notes are on the crystal's structure and ground state.", "The ground state's bands, in r²SCAN+rVV10, touch or overlap only slightly, and that functional can close a real gap."]}, "run_times": {"this_property": ["HSE06 single point with band energies (4 atoms, 108 k-points, bands at 2 k-points): 34 s on 16 vCPUs (AMD EPYC).", "HSE06+SOC single point with band energies (4 atoms, 108 k-points, bands at 1 k-point): 2.0 min on 16 vCPUs (AMD EPYC).", "Together these used 42 vCPU-minutes."]}}